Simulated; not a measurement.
{"formula": "Cs3SnSb3", "space_group": "Cm", "property": "orbital make-up of the electronic states", "method": {"name": "r²SCAN+rVV10, with Löwdin's projections of the states", "program": "our DFT code", "known_error": "In our tests on 61 crystals, our DFT code and VASP agreed within 0.05 eV on a centre and 1 point on a share nine times in ten, but another choice of orbitals often changes a share by 10 to 60% of itself, and typically moves a centre by 0.1 eV, or by 0.3 for an early metal's d and 0.7 for a metal's p."}, "notes": ["Our DFT code projects the states on free atoms' orbitals, made orthogonal by Löwdin's method, and our own script averages over energy, so counts and shares are approximate.", "A shell's centre is the mean energy of the middle 80% of its filled states, over all its element's atoms, and its marks are the means around their 10% and 90% points. Its count includes its share of the bonds, so a formally empty shell has one too.", "Energies are from the Fermi level, and states are counted down to −17 eV. A shell may have gaps between its marks, so its centre is a mean and needn't be a level. Weight in a distant band can pull a mark far out, and the centre too.", "Densities of states are of both spins, and are converged to about 5%, except beside narrow peaks and in dips. Those at the Fermi level are averaged over about 0.1 eV, so beside a steep edge they take in its tail.", "The empty d shell of Cs isn't projected on, though those of Ca, Sr and Ba are. So the other atoms' figures take in part of that weight, and can read up to about a fifth higher than they would beside one of those three.", "The rest of the states lies in shells that aren't named, such as most elements' outer s, or in no orbital, as between the atoms. Most metals' empty p shells aren't projected on, so their neighbours' counts and shares take in part of that weight.", "These states are calculated without spin–orbit coupling, which would split Cs 5p, Sb 5p and Sn 5p."], "caution": "The crystal's structure or ground state is in some doubt; see the notes after the results.", "values": {"filled_shells": {"Cs 5p": {"electrons_per_atom": 6.0, "centre_eV": -10.23, "lower_mark_eV": -10.7, "upper_mark_eV": -9.7}, "Sn 5s": {"electrons_per_atom": 1.6, "centre_eV": -7.03, "lower_mark_eV": -10.3, "upper_mark_eV": -3.1}, "Sn 5p": {"electrons_per_atom": 2.6, "centre_eV": -2.72, "lower_mark_eV": null, "upper_mark_eV": -1.0}, "Sb 5s": {"electrons_per_atom": 1.7, "centre_eV": -9.29, "lower_mark_eV": -11.5, "upper_mark_eV": -5.9}, "Sb 5p": {"electrons_per_atom": 3.8, "centre_eV": -2.44, "lower_mark_eV": -6.0, "upper_mark_eV": -1.0}}, "states_at_the_fermi_level_per_eV_per_atom": 0.022, "mean_states_per_eV_per_atom_in_ranges_from_the_fermi_level": {"−1.5 to 0 eV": 0.44, "−0.3 to 0 eV": 0.043, "0 to 0.3 eV": 0.076, "0 to 1.5 eV": 0.51}, "shares_at_the_fermi_level_percent": {"Sb 5p": 66, "Sb 5s": 9, "Sn 5p": 6, "Sn 5s": 2, "the rest": 17}, "states_at_the_fermi_level_per_eV_per_atom_of_its_element": {"Sn 5s": 0.003, "Sn 5p": 0.01, "Sb 5s": 0.005, "Sb 5p": 0.034}}, "structure": {"cell": {"a": 18.917, "b": 4.376, "c": 7.5, "beta": 97.83}, "sites": [["Cs", "2a", 0, 0, 0], ["Cs", "2a", 0.2918, 0, 0.7432], ["Cs", "2a", 0.5882, 0, 0.5005], ["Sn", "2a", 0.2101, 0, 0.2488], ["Sb", "2a", 0.3655, 0, 0.2462], ["Sb", "2a", 0.6714, 0, 0.0049], ["Sb", "2a", 0.9175, 0, 0.4784]], "relaxed_in": "r²SCAN+rVV10", "starting_structure": "a calculated one, made by putting other elements into a structure from the Materials Project or the Crystallography Open Database and relaxing it with the learned potential PET-OMat"}, "ground_state": {"method": "r²SCAN+rVV10", "program": "our DFT code", "energy_above_hull_meV_per_atom": 28, "magnetic_order": "none"}, "notes_on_the_results": {"notes": ["Part of Sn 5p lies far down, among the s bands, which pull its lower mark down to −8.5 eV, so that isn't given as a value.", "Within 1.5 eV of the Fermi level the density of states, per eV and atom and averaged over about 0.1 eV, is highest (1.27) at −1.45 eV. It stays above half of that from −1.68 to −1.27 eV, which reaches beyond those 1.5 eV. Within 1.5 eV of the Fermi level it is lowest (0.018) at −0.05 eV.", "The remaining notes are on the crystal's structure and ground state.", "The ground state's bands, in r²SCAN+rVV10, touch or overlap only slightly, and that functional can close a real gap."]}, "run_times": {"this_property": ["Our DFT code, r²SCAN+rVV10 single point with density of states (7 atoms, 196 k-points, 2,304-point k-mesh for the density of states): 2.4 min on 16 vCPUs (Intel Xeon)."]}}